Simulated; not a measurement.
{"formula": "NaTl2InCl6", "space_group": "P2_1/c", "property": "band gap", "method": {"name": "HSE06, without phonons or spin–orbit coupling, but for the values that name the coupling", "program": "dft"}, "notes": ["HSE06's band edges were sought on its k-mesh, at points where the ground state's bands lie at or near their edges, and where its own levels pointed to a narrower gap. So a place that symmetry doesn't fix is usually taken from those bands, and is only rough.", "The change that spin–orbit coupling makes to the gap is from HSE06 made self-consistent with it.", "In our tests on five halides of Tl or Pb, HSE06's gap with the coupling was 0.4 to 1.0 eV narrower than the measured one.", "Coordinates of k are in the reciprocal axes of the conventional cell."], "values": {"band_gap_eV": 4.2, "gap_type": "indirect", "valence_top_at": "near k = (0, 0.4, 0)", "conduction_bottom_at": "Γ", "least_direct_gap_eV": 4.29, "least_direct_gap_at": "Γ", "band_gap_with_spin_orbit_eV": 4.19, "least_direct_gap_with_spin_orbit_eV": 4.27}, "structure": {"cell": {"a": 7.095, "b": 7.329, "c": 12.453, "beta": 124.29}, "sites": [["Na", "2a", 0, 0, 0], ["Tl", "4e", 0.2335, 0.0609, 0.75], ["In", "2d", 0.5, 0, 0.5], ["Cl", "4e", 0.1743, 0.1908, 0.4651], ["Cl", "4e", 0.2788, 0.7126, 0.4678], ["Cl", "4e", 0.3301, 0.0058, 0.2595]], "relaxed_in": "r²SCAN+rVV10", "starting_structure": "a calculated one from the Open Quantum Materials Database"}, "ground_state": {"method": "r²SCAN+rVV10", "program": "dft", "energy_above_hull_meV_per_atom": 0, "band_gap_eV": 3.56, "band_gap_with_spin_orbit_eV": 3.55, "magnetic_order": "none"}, "notes_on_the_results": {"on_the_method": {"known_error": "In our tests on ten ionic halides to which it gave 4 to 6 eV, HSE06 was 1.1 to 2.6 eV narrower than the measured band gap."}}, "run_times": {"this_property": ["HSE06 single point with band energies, 2 runs (20 atoms): 22 s (8 k-points, bands at 1 k-point) and 31 s (12 k-points, bands at 7 k-points) on 16 vCPUs (Intel Xeon).", "HSE06+SOC single point with band energies (20 atoms, 8 k-points, bands at 1 k-point): 1.7 min on 32 vCPUs (Intel Xeon).", "Together these used 68 vCPU-minutes."]}}